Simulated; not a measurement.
{"formula": "PrPS4", "space_group": "I4_1/acd", "property": "electric field gradients and quadrupole couplings", "method": {"name": "r²SCAN", "program": "our DFT code", "known_error": "In our tests on 74 crystals, 83 quadrupole couplings of various elements lay typically 10% from the measured ones, and within 25% four times in five, though small ones can be far off."}, "notes": ["The gradients are for atoms at rest. Vzz is the tensor's principal value of largest size. A coupling is the size of eQVzz/h, for the isotope's tabulated quadrupole moment Q (Stone, IAEA, INDC(NDS)-0833, 2021). A site's number counts its element's sites in the structure's order.", "Any hyperfine field from the 4f moments of Pr is left out.", "The remaining notes are on the crystal's structure and ground state.", "Pr is calculated as trivalent, with its 4f electrons held in the core, so their moment and levels are left out. Its PAW file is pslibrary's, regenerated with an added f projector that was set by agreement with VASP.", "The gap in r²SCAN is usually too narrow, but the 4f levels that are left out, above all Pr's and Tb's, can really lie inside a wide gap, and make the real one narrower still."], "caution": "The crystal's structure or ground state is in some doubt; see the notes after the results.", "structure": {"origin_choice": 2, "cell": {"a": 11.015, "c": 19.542}, "sites": [["Pr", "8a", 0, 0.25, 0.375], ["Pr", "8b", 0, 0.25, 0.125], ["P", "16e", 0.0374, 0, 0.25], ["S", "32g", 0.0671, 0.0017, 0.8362], ["S", "32g", 0.0936, 0.1131, 0.0017]], "relaxed_in": "r²SCAN", "starting_structure": "a measured one from the Crystallography Open Database"}, "values": {"sites": {"Pr1": {"Vzz_1e21_V_per_m2": null}, "Pr2": {"Vzz_1e21_V_per_m2": null}, "P": {"Vzz_1e21_V_per_m2": -0.3, "asymmetry": 0.61}, "S1": {"Vzz_1e21_V_per_m2": 16.5, "asymmetry": 0.3, "Vzz_axis": "towards a neighbouring P", "isotope": "33S", "quadrupole_coupling_size_MHz": 27.7, "highest_NQR_line_MHz": 14.1}, "S2": {"Vzz_1e21_V_per_m2": 17.3, "asymmetry": 0.12, "Vzz_axis": "at right angles to c (towards a neighbouring P)", "isotope": "33S", "quadrupole_coupling_size_MHz": 29.1, "highest_NQR_line_MHz": 14.6}}}, "ground_state": {"method": "r²SCAN", "program": "our DFT code", "energy_above_hull_meV_per_atom": 0, "magnetic_order_without_4f_moments": "none"}, "notes_on_the_results": {"notes": ["In 10²¹ V/m², Vzz comes out as +2.1 (asymmetry 0.00) at Pr1 and +4.11 (asymmetry 0.63) at Pr2. That isn't given as a value, since the 4f electrons are frozen as a round shell, which leaves out their own gradient.", "By Löwdin's projections, S1's p orbital along the axis of Vzz holds 1.20 electrons, and the two across it 1.70 each on average; S2's p orbital along the axis of Vzz holds 1.19 electrons, and the two across it 1.70 each on average. These counts move charge from anions to cations, so they compare only between sites with like neighbours, and to about 0.03 electron. In our tests such counts followed large changes of a gradient, but not always those of about 10%.", "The remaining notes are on the crystal's structure and ground state.", "Learned potentials relaxed some other structures of this formula and put them higher, and DFT didn't calculate them, so one may still be lower."]}, "run_times": {"this_property": ["Our DFT code, r²SCAN single point with electric field gradients (48 atoms, 32 k-points): 23 s on 16 vCPUs (AMD EPYC).", "Our DFT code, r²SCAN single point (48 atoms, 32 k-points): 31 s on 16 vCPUs (AMD EPYC).", "Together these used 14 vCPU-minutes."]}}